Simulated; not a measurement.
{"formula": "HfO2", "space_group": "P4_2/mnm", "property": "electric field gradients and quadrupole couplings", "method": {"name": "r²SCAN", "program": "dft", "known_error": "In our tests on 74 crystals, 83 quadrupole couplings of various elements lay typically 10% from the measured ones, and within 25% four times in five, though small ones can be far off."}, "notes": ["The gradients are for atoms at rest. Vzz is the tensor's principal value of largest size. A coupling is the size of eQVzz/h, for the isotope's tabulated quadrupole moment Q (Stone, IAEA, INDC(NDS)-0833, 2021).", "Spin–orbit coupling is left out, which can move the gradients at and beside Hf. In our tests it moved some heavy elements' by next to nothing, and Bi's in Bi₂Se₃ by over half.", "The remaining notes are on the crystal's structure and ground state.", "The gap in r²SCAN is typically 20 to 30% too narrow, by our tests."], "values": {"sites": {"Hf": {"Vzz_1e21_V_per_m2": 16.4, "asymmetry": 0.72, "isotope": "177Hf", "quadrupole_coupling_size_MHz": 1337, "highest_NQR_line_MHz": 271}, "O": {"Vzz_1e21_V_per_m2": -1.79, "asymmetry": 0.27, "Vzz_axis": "at right angles to c", "isotope": "17O", "quadrupole_coupling_size_MHz": 1.11, "highest_NQR_line_MHz": 0.327}}}, "structure": {"cell": {"a": 4.838, "c": 3.22}, "sites": [["Hf", "2a", 0, 0, 0], ["O", "4f", 0.3051, 0.3051, 0]], "relaxed_in": "r²SCAN", "starting_structure": "a calculated one from the Materials Project"}, "ground_state": {"method": "r²SCAN", "program": "dft", "energy_above_hull_meV_per_atom": 41, "magnetic_order": "none"}, "notes_on_the_results": {"notes": ["By Löwdin's projections, O's p orbital along the axis of Vzz holds 1.71 electrons, and the two across it 1.66 each on average. These counts move charge from anions to cations, so they compare only between sites with like neighbours, and to about 0.03 electron. In our tests an imbalance of under 0.2 electron followed the gradient poorly.", "The remaining notes are on the crystal's structure and ground state.", "The crystal lies 41 meV per atom above another structure of this formula, a measured one (COD 1528988) in space group P2_1/c."]}, "run_times": {"this_property": ["r²SCAN single point with electric field gradients (6 atoms, 504 k-points): 6 s on 4 vCPUs (AMD EPYC).", "r²SCAN single point (6 atoms, 504 k-points): 8 s on 4 vCPUs (AMD EPYC).", "Together these used 56 vCPU-seconds."]}}